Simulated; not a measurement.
{"formula": "LiZnN", "space_group": "F-43m", "property": "infrared spectrum", "method": {"name": "r²SCAN, from the harmonic vibrations at Γ and the Born charges", "program": "dft", "known_error": "In our tests of r²SCAN on 200 measured infrared and Raman lines of 41 crystals, half of the frequencies were within 1.6% and nine in ten within 7%, soft ones worst, but no intensity was compared with a measurement."}, "notes": ["By symmetry, the optical modes are 2T2, seen in both Raman and infrared spectra.", "Only a few kinds of bond are examined in naming a mode's motion, so it may also stretch others.", "The lines are at their harmonic, transverse frequencies. Stability away from Γ wasn't calculated. Intensities are areas, averaged over directions and for a mole of the formula as it's written. A relative one has the largest as 100. Only the main shares of the kinetic energy are given."], "caution": "The crystal's structure or ground state is in some doubt; see the notes after the results.", "values": {"infrared_active_lines": 2, "strongest_line_cm-1": 344, "its_intensity_km_per_mol": 1173, "total_intensity_km_per_mol": 2103, "highest_polar_longitudinal_frequency_cm-1": 614, "lines": [{"frequency_cm-1": 344, "symmetry": "T2", "relative_intensity": 100, "raman_active": true, "kinetic_energy": "N 69%, Zn 23%", "motion": "stretches Zn–N"}, {"frequency_cm-1": 482, "symmetry": "T2", "relative_intensity": 79, "raman_active": true, "kinetic_energy": "Li 84%", "motion": "stretches Li–N"}]}, "structure": {"cell": {"a": 4.863}, "sites": [["Li", "4a", 0, 0, 0], ["Zn", "4b", 0.5, 0.5, 0.5], ["N", "4c", 0.25, 0.25, 0.25]], "relaxed_in": "r²SCAN", "starting_structure": "a measured one from the Crystallography Open Database"}, "ground_state": {"method": "r²SCAN", "program": "dft", "energy_above_hull_meV_per_atom": 0, "magnetic_order": "none"}, "notes_on_the_results": {"notes": ["The Born charges, as means over directions and each element's atoms, are 0.89 for Li, 1.89 for Zn and −2.78 for N. A flat surface's strongest phonon polariton, at which the permittivity is −1, lies at 594 cm⁻¹, and most of its motion is that of lines of higher frequency than the one at 344 cm⁻¹.", "The remaining notes are on the crystal's structure and ground state.", "Learned potentials relaxed some other structures of this formula and put them higher, and DFT didn't calculate them, so one may still be lower.", "At its size, the gap in r²SCAN is typically 20 to 40% too narrow, by our tests, and can be under half the real one."]}, "run_times": {"this_property": ["r²SCAN DFPT Γ-point phonons, permittivity and Born charges with their ground state (3 atoms, 9×9×9 k-mesh, 12×12×12 k-mesh for the density and further k-points of its own for the field's response): 19 s on 4 vCPUs (AMD EPYC)."]}}